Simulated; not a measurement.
{"material": "amorphous SiO₂/largely crystalline HfO₂ with an oxide layer of 50% Mg and 50% Nb", "family": "dipole layers between amorphous silica and largely crystalline hafnia", "design": {"dopant": "Nb", "codopant": "Mg", "share": 50}, "added_cations_1e14_per_cm2": {"Mg": 3.63, "Nb": 3.63}, "method": "Learned potentials made this structure. NEP89 quenched the two films, and PET-MAD relaxed them, and then, with every mass set to 25 u, melted the middle of the stack at 5000 K, held it at 3200 K for 4.5 ps, cooled it to 1400 K in 9 ps and then to 100 K, and relaxed it. r²SCAN at 500 eV (PAW, Γ point, dipole correction) then relaxed it for up to 12 steps, towards 0.12 eV/Å. Atoms tagged 0 stayed where the potentials put them, and those tagged 2 moved as one body. The undoped stacks' and crystalline oxides' values were calculated beforehand in the DFT code, with the same PAW files. A threshold shift is the vacuum step of a blank, which is the same stack with a layer of HfO₂, less this stack's.", "check_against_measurements": "This method missed its check: for six elements, differences between mean shifts were 0.32 V off, where 0.25 was allowed and predicting no change gives 0.44. That supports a large change's direction, and not its size. The other quantities are unchecked. No measured shift was compared for Nb.", "limits": "There is no silicon channel, gate metal or fixed charge, and the layer was put at the interface by hand. The potentials have no explicit long-range electrostatics. PET-MAD's energies favour large dipoles more than r²SCAN's do, so it probably exaggerates differences between layers. The slab's free faces can set its gap. The melt's height is fixed by an assumed volume for each oxide, which the added thickness mostly repeats.", "note": "This is one small glass. Its step scatters from glass to glass by 0.6 to 1.2 V, depending on the layer, so only the mean of many is a prediction. A state's shares are as the DFT code divides it among the atoms, and another division would give other shares.", "zero_of_the_shifts": "The blank only adds HfO₂ to HfO₂, which should shift nothing, yet its vacuum step lies 0.26 ± 0.05 V from that of the stack with no layer, for an unknown cause. So the zero of these shifts is unsure by about that much, and those from the blank were mostly more negative than the measured ones. This layer's mean shift is negative from the blank and positive from the stack with no layer, so the calculation doesn't show which way it moves a threshold.", "threshold_shift_of_all_cells_V": {"mean": -0.062, "standard_error": 0.082, "cells": 128, "mean_from_the_stack_with_no_layer": 0.203}, "r2SCAN": {"vacuum_step_hafnia_less_silica_eV": -0.992, "slab_gap_eV": 3.477, "highest_filled_state_shares": {"O": 0.94, "Si": 0.0, "Hf": 0.06, "Mg": 0.0, "Nb": 0.0}, "lowest_empty_state_shares": {"O": 0.31, "Si": 0.0, "Hf": 0.05, "Mg": 0.0, "Nb": 0.63}, "threshold_shift_V": -0.567, "largest_force_left_eV_per_angstrom": 0.094, "dopants": {"Mg": {"effective_coordination_number": 3.81, "oxygen_bond_angstrom": 1.984, "share_of_its_oxygens_on_Si": 0.38, "share_of_its_oxygens_on_Hf": 0.38}, "Nb": {"effective_coordination_number": 4.21, "oxygen_bond_angstrom": 1.889, "share_of_its_oxygens_on_Si": 0.18, "share_of_its_oxygens_on_Hf": 0.71}}, "Si_O_Si_bridges": 43, "oxygens_on_one_Si": 10, "O_O_bonds": 0}, "structure_from_the_learned_potentials": {"cell_angstrom": [10.5, 10.5, 29.0], "elements": "O O Si O O O O Si Si O O Si O O O Si O O Si Si Si O O Si O O O Si O O Si Si O O O O O Si Si O O O Si Si O O Si O O Si O O O O O O O O O Si O Si Si O O O O Si Si O O Si O Hf O Hf O Hf Hf O O Hf Hf O O O O Hf O O O O O O O Hf O Hf O Hf O Hf O O Hf O O Hf O O O Hf O Hf O O O O O Hf O O O Hf O O O O Hf Hf O Hf Hf Hf O O O Hf O O O O O Hf Mg Nb Mg O O O O Nb O Mg O O O Mg Nb O O O O O O Nb", "tags": "0111010001010011100100100000110011000100101011101110101000011010111101111122111211212222112221121111121221112222222211111211121212211212222112221111111111111111111111", "positions_angstrom": [[2.293, 9.936, 7.256], [6.751, 0.192, 10.736], [3.823, 6.811, 11.29], [2.793, 5.708, 10.666], [10.026, 10.475, 7.462], [8.902, 5.546, 11.811], [7.614, 9.796, 6.153], [3.198, 8.731, 6.662], [0.568, 2.601, 8.73], [3.67, 4.201, 13.252], [9.346, 1.275, 5.365], [3.341, 9.844, 11.184], [1.461, 1.271, 8.737], [9.196, 4.045, 5.496], [6.245, 4.285, 12.408], [6.604, 6.208, 9.788], [6.876, 7.919, 12.668], [6.15, 9.936, 8.308], [1.002, 10.329, 8.156], [7.663, 4.328, 11.57], [3.392, 6.002, 7.538], [3.493, 7.612, 7.815], [8.264, 2.86, 11.758], [0.441, 7.893, 5.862], [5.853, 1.203, 6.347], [0.282, 7.858, 7.504], [1.754, 5.787, 7.605], [6.083, 5.442, 6.804], [7.849, 7.277, 10.128], [4.186, 0.236, 10.1], [0.398, 6.431, 8.314], [9.341, 2.633, 6.286], [5.31, 6.518, 10.69], [4.113, 3.439, 10.833], [2.081, 8.043, 5.59], [0.166, 2.857, 7.188], [4.703, 9.292, 6.18], [3.079, 4.299, 9.874], [6.062, 10.117, 6.692], [10.09, 9.16, 5.281], [1.663, 5.479, 14.397], [6.029, 2.026, 8.808], [3.215, 5.564, 13.974], [9.2, 10.286, 6.056], [0.576, 9.461, 9.471], [1.676, 3.653, 9.401], [0.239, 9.806, 11.007], [9.614, 5.577, 7.718], [6.554, 1.851, 19.747], [4.794, 3.517, 12.334], [9.895, 2.584, 9.822], [6.267, 6.156, 8.247], [3.645, 6.724, 12.898], [4.55, 5.86, 6.337], [1.744, 10.103, 11.554], [10.116, 6.56, 5.35], [7.469, 5.895, 6.031], [5.995, 3.833, 6.808], [8.076, 2.392, 7.265], [5.785, 0.51, 9.534], [4.945, 4.443, 17.954], [9.087, 5.544, 6.142], [9.79, 2.304, 11.446], [3.85, 4.76, 8.508], [0.193, 3.137, 12.454], [9.596, 6.752, 14.095], [3.442, 8.29, 10.788], [9.278, 6.913, 10.872], [6.465, 2.39, 7.29], [7.206, 4.736, 10.084], [0.046, 6.541, 9.9], [6.623, 8.069, 14.215], [6.891, 7.079, 19.528], [8.659, 1.5, 19.791], [4.753, 0.565, 21.71], [8.245, 1.827, 23.289], [4.132, 0.163, 15.53], [1.228, 6.857, 19.692], [8.255, 10.242, 16.285], [6.491, 2.978, 23.718], [4.34, 1.672, 18.527], [4.195, 8.705, 16.336], [9.991, 4.413, 22.186], [2.927, 3.774, 20.004], [4.752, 5.815, 21.704], [9.998, 0.536, 23.663], [1.242, 0.57, 21.705], [4.747, 7.074, 23.286], [3.892, 10.093, 12.706], [6.533, 4.442, 20.138], [10.001, 8.228, 23.716], [8.248, 8.543, 21.902], [4.75, 8.542, 21.897], [8.446, 3.211, 18.482], [10.223, 10.102, 15.856], [4.746, 1.827, 23.289], [9.521, 7.029, 19.591], [4.881, 3.332, 19.528], [1.591, 0.34, 17.519], [5.675, 5.522, 16.518], [6.638, 3.675, 15.901], [1.243, 1.828, 23.288], [1.019, 8.574, 18.756], [1.242, 3.294, 21.896], [1.244, 7.078, 23.282], [2.983, 9.838, 20.179], [4.006, 5.656, 15.401], [1.11, 3.62, 19.054], [6.502, 0.537, 23.66], [4.745, 3.289, 21.894], [2.994, 5.785, 23.648], [9.998, 9.665, 22.189], [8.241, 5.82, 21.705], [2.994, 4.408, 22.184], [8.242, 3.293, 21.898], [1.236, 5.818, 21.702], [8.19, 0.189, 18.423], [0.902, 3.071, 17.156], [5.073, 7.191, 17.499], [8.307, 8.596, 19.243], [3.194, 7.088, 19.849], [2.995, 8.225, 23.714], [0.157, 1.829, 19.538], [4.938, 7.885, 19.505], [10.058, 4.516, 20.059], [6.496, 5.785, 23.662], [1.468, 5.508, 18.282], [6.495, 8.227, 23.719], [0.719, 1.395, 16.11], [6.501, 9.66, 22.192], [8.253, 0.57, 21.707], [1.293, 10.44, 19.49], [8.188, 5.393, 19.455], [6.494, 4.412, 22.188], [6.396, 0.63, 16.806], [9.993, 2.979, 23.716], [2.995, 0.536, 23.656], [8.247, 7.075, 23.29], [2.994, 2.977, 23.714], [6.442, 9.524, 19.975], [9.803, 9.904, 20.133], [1.247, 8.545, 21.892], [9.992, 5.786, 23.658], [2.998, 9.661, 22.189], [1.79, 6.094, 16.349], [8.995, 6.554, 15.744], [10.467, 4.83, 13.531], [9.846, 0.597, 11.485], [7.514, 9.353, 14.722], [0.015, 7.014, 16.636], [4.615, 9.47, 18.216], [5.785, 0.514, 18.535], [9.376, 4.587, 15.408], [7.6, 9.249, 11.552], [9.062, 1.815, 16.042], [1.96, 1.483, 14.493], [7.87, 5.473, 17.38], [0.832, 8.828, 16.834], [3.666, 0.925, 13.991], [2.448, 7.992, 16.192], [8.321, 8.419, 17.229], [4.908, 2.084, 13.109], [9.707, 8.473, 11.444], [7.013, 6.742, 15.179], [5.1, 8.279, 14.684], [8.296, 3.491, 16.582]]}, "structure_after_r2SCAN": {"cell_angstrom": [10.5, 10.5, 29.0], "elements": "O O Si O O O O Si Si O O Si O O O Si O O Si Si Si O O Si O O O Si O O Si Si O O O O O Si Si O O O Si Si O O Si O O Si O O O O O O O O O Si O Si Si O O O O Si Si O O Si O Hf O Hf O Hf Hf O O Hf Hf O O O O Hf O O O O O O O Hf O Hf O Hf O Hf O O Hf O O Hf O O O Hf O Hf O O O O O Hf O O O Hf O O O O Hf Hf O Hf Hf Hf O O O Hf O O O O O Hf Mg Nb Mg O O O O Nb O Mg O O O Mg Nb O O O O O O Nb", "tags": "0111010001010011100100100000110011000100101011101110101000011010111101111122111211212222112221121111121221112222222211111211121212211212222112221111111111111111111111", "positions_angstrom": [[2.293, 9.936, 7.256], [6.848, 0.235, 10.696], [4.032, 6.763, 11.263], [2.937, 5.664, 10.732], [10.026, 10.475, 7.462], [9.022, 5.589, 11.785], [7.614, 9.796, 6.153], [3.198, 8.731, 6.662], [0.568, 2.601, 8.73], [3.999, 4.063, 13.226], [9.346, 1.275, 5.365], [3.477, 9.772, 11.181], [1.461, 1.271, 8.737], [9.196, 4.045, 5.496], [6.423, 4.347, 12.288], [6.785, 6.198, 9.735], [7.42, 7.873, 12.49], [6.15, 9.936, 8.308], [1.002, 10.329, 8.156], [7.871, 4.368, 11.522], [3.392, 6.002, 7.538], [3.493, 7.612, 7.815], [8.466, 2.911, 11.838], [0.441, 7.893, 5.862], [5.853, 1.203, 6.347], [0.282, 7.858, 7.504], [1.754, 5.787, 7.605], [6.083, 5.442, 6.804], [8.022, 7.283, 9.988], [4.26, 0.209, 10.098], [0.398, 6.431, 8.314], [9.341, 2.633, 6.286], [5.507, 6.509, 10.656], [4.235, 3.404, 10.75], [2.081, 8.043, 5.59], [0.166, 2.857, 7.188], [4.703, 9.292, 6.18], [3.13, 4.27, 9.881], [6.062, 10.117, 6.692], [10.09, 9.16, 5.281], [2.193, 5.436, 14.416], [6.029, 2.026, 8.808], [3.722, 5.478, 13.94], [9.2, 10.286, 6.056], [0.654, 9.463, 9.474], [1.706, 3.638, 9.424], [0.389, 9.808, 11.021], [9.614, 5.577, 7.718], [7.338, 1.902, 19.552], [5.052, 3.467, 12.177], [9.906, 2.588, 9.822], [6.267, 6.156, 8.247], [4.055, 6.657, 12.869], [4.55, 5.86, 6.337], [1.896, 10.046, 11.56], [10.116, 6.56, 5.35], [7.469, 5.895, 6.031], [5.995, 3.833, 6.808], [8.076, 2.392, 7.265], [5.831, 0.515, 9.528], [5.706, 4.487, 17.813], [9.087, 5.544, 6.142], [9.956, 2.326, 11.453], [3.85, 4.76, 8.508], [0.469, 3.137, 12.369], [10.225, 6.742, 13.929], [3.571, 8.222, 10.773], [9.372, 6.957, 10.885], [6.465, 2.39, 7.29], [7.428, 4.729, 10.005], [0.138, 6.55, 9.903], [7.277, 8.059, 14.049], [7.66, 7.158, 19.349], [9.436, 1.561, 19.586], [5.548, 0.651, 21.512], [9.04, 1.913, 23.091], [4.75, 0.216, 15.405], [2.003, 6.966, 19.543], [8.968, 10.272, 16.054], [7.286, 3.064, 23.52], [5.122, 1.725, 18.34], [4.885, 8.757, 16.188], [10.786, 4.499, 21.989], [3.714, 3.84, 19.82], [5.548, 5.901, 21.507], [10.793, 0.623, 23.465], [2.037, 0.656, 21.508], [5.542, 7.161, 23.088], [4.112, 9.977, 12.673], [7.326, 4.501, 19.947], [10.796, 8.314, 23.518], [9.044, 8.629, 21.705], [5.545, 8.628, 21.7], [9.205, 3.274, 18.296], [10.929, 10.158, 15.687], [5.541, 1.913, 23.091], [10.289, 7.116, 19.387], [5.666, 3.365, 19.369], [2.316, 0.412, 17.326], [6.344, 5.551, 16.339], [7.322, 3.738, 15.712], [2.038, 1.914, 23.09], [1.804, 8.657, 18.572], [2.037, 3.38, 21.698], [2.039, 7.164, 23.085], [3.775, 9.919, 19.976], [4.643, 5.604, 15.275], [1.885, 3.705, 18.892], [7.297, 0.623, 23.463], [5.54, 3.375, 21.696], [3.79, 5.871, 23.45], [10.793, 9.751, 21.992], [9.036, 5.907, 21.508], [3.789, 4.494, 21.986], [9.038, 3.38, 21.7], [2.032, 5.904, 21.505], [8.962, 0.252, 18.201], [1.652, 3.163, 17.002], [5.778, 7.232, 17.324], [9.072, 8.676, 19.051], [3.972, 7.159, 19.673], [3.79, 8.311, 23.516], [0.932, 1.902, 19.344], [5.713, 7.96, 19.327], [10.823, 4.59, 19.873], [7.291, 5.871, 23.464], [2.198, 5.603, 18.15], [7.29, 8.313, 23.522], [1.377, 1.486, 15.981], [7.296, 9.746, 21.994], [9.048, 0.656, 21.51], [2.078, 10.516, 19.294], [8.956, 5.474, 19.268], [7.289, 4.498, 21.991], [7.153, 0.706, 16.57], [10.788, 3.065, 23.518], [3.79, 0.622, 23.458], [9.042, 7.161, 23.092], [3.789, 3.063, 23.516], [7.23, 9.615, 19.783], [10.577, 9.981, 19.93], [2.042, 8.631, 21.694], [10.787, 5.872, 23.46], [3.793, 9.747, 21.991], [2.43, 6.158, 16.258], [9.657, 6.639, 15.611], [11.03, 4.808, 13.49], [10.007, 0.616, 11.491], [8.244, 9.314, 14.498], [0.686, 7.125, 16.463], [5.413, 9.532, 18.025], [6.572, 0.578, 18.319], [10.06, 4.647, 15.303], [7.866, 9.377, 11.437], [9.761, 1.875, 15.853], [2.53, 1.559, 14.332], [8.579, 5.539, 17.2], [1.569, 8.912, 16.65], [4.187, 0.905, 13.859], [3.156, 8.017, 16.03], [9.001, 8.469, 17.024], [5.338, 1.992, 12.8], [9.854, 8.508, 11.424], [7.67, 6.749, 15.005], [5.775, 8.344, 14.532], [8.975, 3.535, 16.406]]}, "run_times": ["melt and quench of 2 cells with the learned potential PET-MAD, 64 runs (166 atoms): 3,460 to 5,289 s each on 4 vCPUs (AMD EPYC).", "r²SCAN relaxation, 128 runs (166 atoms): 103 to 1,461 s each on 16 vCPUs (AMD EPYC, Intel Xeon).", "HSE06 single point, 4 runs (166 atoms): 423 to 511 s each on 16 vCPUs (AMD EPYC)."]}